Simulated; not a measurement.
{"formula": "TiPO4", "space_group": "Pnma", "property": "effective masses", "method": {"name": "r²SCAN+U without spin–orbit coupling or phonons, as the bare bands' conductivity masses, averaged over each edge's carriers at 300 K", "program": "The DFT code and BoltzTraP2 26.3.1"}, "notes": ["A carrier's mass is the harmonic mean over directions.", "The distance to the next band is the least at one k-point, among the states within 0.1 eV of the edge.", "A density-of-states mass is that of one band with both spins which would hold as many carriers.", "The moments are held in their order, which a real crystal may have lost at 300 K. Another order, even of nearly the same energy, can halve or double a heavy mass.", "Values are capped at 50 mₑ. A heavier mass is only rough, and the interpolation's noise can make it far too light.", "These masses can depend strongly on the U, and with the same U two codes differed by a quarter in one of our tests. Real carriers in such a crystal may hop as small polarons, which are left out.", "Coordinates of k are in the reciprocal axes of the conventional cell.", "The remaining notes are on the crystal's structure and ground state.", "r²SCAN+U can choose the wrong magnetic order, or give one to a crystal that really has none.", "A U can give moments to a compound with one d electron that really has none, as it does the metal SrVO₃, and VO₂, whose ions really pair."], "caution": "Some of these results are doubtful; see the notes after them.", "structure": {"cell": {"a": 9.823, "b": 5.907, "c": 4.958}, "sites": [["Ti", "4c", 0.2334, 0.25, 0.0473], ["P", "4c", 0.4085, 0.25, 0.6159], ["O", "4c", 0.0618, 0.25, 0.8454], ["O", "4c", 0.3754, 0.25, 0.3161], ["O", "8d", 0.1604, 0.5463, 0.2626]], "relaxed_in": "r²SCAN+U (U = 1.4 eV on Ti)", "starting_structure": "a calculated one from the Materials Project"}, "values": {"electron_mass_mₑ": 4.8, "electron_masses_by_direction_mₑ": {"along a": 2.0, "along c": 15, "along b": 16}, "electron_density_of_states_mass_mₑ": 4.5, "effective_density_of_conduction_states_at_300_K_per_cm3": 2.4e+20, "conduction_bottom_at": "Γ", "distance_to_the_next_conduction_band_of_its_spin_eV": 0.0, "distance_to_the_conduction_bottom_of_the_other_spin_eV": 0.66, "hole_mass_mₑ": 7.9, "hole_masses_by_direction_mₑ": {"along b": 2.9, "along c": 42, "along a": "over 50"}, "hole_density_of_states_mass_mₑ": 15, "effective_density_of_valence_states_at_300_K_per_cm3": 1.4e+21, "valence_top_at": "zone-boundary point k = (0, 0.5, 0.5)", "distance_to_the_next_valence_band_of_its_spin_eV": 0.0, "distance_to_the_valence_top_of_the_other_spin_eV": 2.57}, "ground_state": {"method": "r²SCAN+U", "program": "dft", "energy_above_hull_meV_per_atom": 35, "magnetic_order": "ferromagnetic", "kind_of_order_is_decided_in_this_method": false}, "notes_on_the_results": {"notes": ["Holes, whose edge lies at the zone-boundary point k = (0, 0.5, 0.5): 2.90 mₑ along b, 42.0 along c and 92 along a, with a harmonic mean of 7.91. Their density-of-states mass, that of one band with both spins which would hold as many carriers as all their valleys do, is 14.7 mₑ. Two bands of one spin meet at the edge, to within 5 meV. The other spin's edge lies about 2.57 eV lower.", "The remaining notes are on the crystal's structure and ground state.", "The crystal lies 35 meV per atom above another structure of this formula, a measured one (COD 8103856) in space group Cmcm.", "The magnetic order is undecided, since the lowest states are too close to rank with confidence.", "The gap depends on the order: in r²SCAN+U and on the same k-points, another state, with opposed spins and no net moment, has a gap that is 0.17 eV wider."], "on_the_method": {"known_error": "We have no test on magnets or on bands as narrow as its electrons' and holes', whose masses depend strongly on the functional and the U, and whose real carriers often hop as small polarons."}}, "run_times": {"this_property": ["r²SCAN+U single point with band energies, 6 runs (24 atoms, 192 k-points, spin-polarised): from 28 s (bands at 42 k-points) to 86 s (bands at 320 k-points) on 16 vCPUs (Intel Xeon), summing to 6.1 min.", "BoltzTraP2, band interpolation and Boltzmann transport (24 atoms, 12 bands, 504 irreducible k-points): 6 s on 4 vCPUs (Intel Xeon).", "Together these used 98 vCPU-minutes."]}}